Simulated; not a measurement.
{"formula": "ScVSi", "space_group": "P4/nmm", "property": "optical response and colour of a metal", "method": {"name": "r²SCAN", "program": "dft", "known_error": "In our tests on 21 metals, its reflectance near 633 nm missed the measured one by 4 percentage points in the median, but by 19 to 28 in copper, TiN and AuAl₂, and in an earlier test by 38 in VN."}, "notes": ["The spectrum is that of independent particles, without local fields or spin–orbit coupling. The free electrons' damping isn't calculated, but taken as 0.1 eV. The transitions between bands are smeared by 0.1 eV, and their lifetimes, which would smooth peaks and dips, are left out.", "A reflectance is a flat surface's at normal incidence, and the colour is that of its mirror reflection in daylight. They and ε are means over polarisations. The film is free-standing and has that mean ε, and the sunlight is AM1.5G. The sphere is far smaller than the wavelength, and a value for a range is a mean over photon energy. The dip is the lowest clear local minimum from 390 to 750 nm, and its place is only rough.", "These are the figures of the magnetic order that is given, and can change much with that order. The plasma energy and colour can be far off if the moments are false.", "The lowest plasmon is taken as the first energy at which ε₁ rises through zero with an ε₂ under 2, or under 5 if that zero is sharp. The strongest peak of energy loss can lie far higher. Over 8 eV ε₁ often grazes zero, so the plasmon can be many eV wide, and another zero could have counted. Its energy hasn't been tested against measurement."], "caution": "The crystal's structure or ground state is in some doubt; see the notes after the results.", "structure": {"origin_choice": 2, "cell": {"a": 3.722, "c": 7.175}, "sites": [["Sc", "2c", 0.25, 0.25, 0.3506], ["V", "2a", 0.75, 0.25, 0], ["Si", "2c", 0.25, 0.25, 0.7588]], "relaxed_in": "r²SCAN", "starting_structure": "a calculated one from the Alexandria database"}, "values": {"unscreened_plasma_energy_of_free_electrons_eV": 3.37, "least_unscreened_plasma_energy_over_polarisations_eV": 2.56, "polarisation_of_plasmon_and_onset": "across c", "lowest_plasmon_eV": 17.23, "interband_onset_eV": null, "reflectance_percent": {"450 nm": 56, "550 nm": 52, "633 nm": 52, "650 nm": 52}, "permittivity_at_633_nm": {"ε1": 4.1, "ε2": 22}, "dip_in_reflectance": {"wavelength_nm": 480, "reflectance_percent": 50}, "interband_ε2": {"0.5 eV": 24, "0.75 eV": 22, "1 eV": 22, "1.25 eV": 28, "1.5 eV": 27, "2 eV": 22, "3 eV": 12, "5 eV": 4.9}, "colour_CIELAB": {"L*": 77, "a*": 2, "b*": -2, "C*": 3}, "sunlight_absorbed_by_an_opaque_piece_percent": 46, "daylight_through_a_10_nm_film_percent": 22, "width_of_hyperbolic_range_eV": 0.0, "absorption_of_a_small_sphere_in_water_um2_per_um3": {"400 to 700 nm": 15, "700 to 1350 nm": 4.6}, "mean_interband_ε2_from_800_to_2500_nm": 24}, "ground_state": {"method": "r²SCAN", "program": "dft", "energy_above_hull_meV_per_atom": 2, "magnetic_order": "ferromagnetic", "kind_of_order_is_decided_in_this_method": false}, "notes_on_the_results": {"notes": ["The free electrons' plasma energy is 3.37 eV (3.7 across c and 2.6 along c). The plasmon is given for light polarised across c, where the crystal conducts best. That polarisation's ε₁ first rises through zero at 0.72 eV, but with an ε₂ of 26 that is too damped to count as a plasmon. The lowest zero that is sharp, or has little loss, is the plasmon at 17.23 eV.", "Up to 8 eV, the mean ε₂ of the transitions between bands has local peaks of 28 at 1.4 eV, 9.3 at 5.8 eV and 8.0 at 7.6 eV. For light polarised across c, the ε₂ of the transitions between bands is already over 1 at 0.3 eV, the lowest energy that is looked at, so no onset is given. A clear window, in which it stays under 1 just above the plasmon, is looked for only where the plasmon lies under 5 eV.", "At 633 nm, depending on the polarisation, it reflects 54% across c and 50% along c, a contrast of 4 points.", "The absorption of a small sphere of it in water has no strong, clear peak between 0.5 and 5 eV, but rises to 75 μm² per μm³ by 5 eV. The sphere's plasmon needs ε₁ near −3.5 and a small ε₂.", "From 4.06 eV to 5.19 eV, ε₁ is negative for one polarisation and positive for another, and that is the widest of several such stretches. But to count as hyperbolic it has to be larger in size than ε₂ in both, and no such range is 0.05 eV wide. Within that stretch it comes nearest at 4.84 eV, where ε is −3.0 + 6.3i across c and 2.5 + 4.4i along c.", "The remaining notes are on the crystal's structure and ground state.", "The magnetic order is undecided, since the lowest states are too close to rank with confidence. DFT often gives a metal weak moments that the real one lacks, so this one's may not be real."]}, "run_times": {"this_property": ["r²SCAN single point with independent-particle optics (6 atoms, 968 k-points, 51 empty bands, k·p interpolation between the k-points, spin-polarised): 13 min on 4 vCPUs (AMD EPYC)."]}}